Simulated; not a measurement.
{"series": "Core levels after a step on bare anatase TiO₂(101): HfL₄ dissociates at its bond to L", "what_changes": "the ligand L", "about": "These values are gathered from the members' own records, and the series may have further members that aren't given here. A pair of members is compared in the methods that have both. The methods disagree on it if two put it in opposite orders, each by more than any stated margin, and it's otherwise too close to tell if one is within that margin. Signs are counted likewise. A percentage is null where the mean size is within the margin. Agreement between methods doesn't show that they're right.", "quantities": [{"quantity": "Hf 4f7/2 binding energy from the clean face's vacuum level, in eV", "methods_and_checks": ["Plane-wave PAW DFT in VASP 6.6.1, as the difference of total energies with and without a core hole, corrected on a surface for the hole's periodic images. Each functional takes the same structure, which r²SCAN+rVV10 in our DFT code relaxed, mostly from a learned potential's proposal. Each element's binding energies are tied to one measured line, so the functionals' agreement on their size shows little, and it's their changes between members that test them. The runs have a frozen core, and on our test molecules r²SCAN's 2p shifts of Al, Si, P and S were on average 6 to 7% larger than all-electron PySCF's, by up to 0.6 eV, and some metals' were off by as large a share or more. A small shift whose initial- and final-state parts nearly cancel can be off by a larger one. A member with unlike atoms of an element gives the sort that its note names. Unless the quantity names an element, that atom can be of another element from one member to the next, as the one that binds comes first. Outside metals each face has its own zero, its vacuum level, so a change of binding energy between faces includes that of their potentials, and spectra wouldn't show it as it stands. Members can differ in their site and coverage, and their own records have the known errors."], "members": [{"member": "Cl", "note": "4f7/2 of Hf in Cl3Hf, bonded to 3 Cl, and to 3 O of the surface; its sort is unchecked against measurements", "r²SCAN": 22.49, "HSE06": 22.53, "PBEsol": 22.07}, {"member": "NMe₂", "note": "4f7/2 of Hf in C6H18HfN3, bonded to 3 N, and to 3 O of the surface; its sort is unchecked against measurements", "r²SCAN": 21.75, "HSE06": 21.78, "PBEsol": 21.39}], "agreement": {"margin": 0.1, "all methods": {"on_each_member's_sign": {"agree": 2, "disagree": 0}, "on_each_pair's_order": {"agree": 1, "disagree": 0}}, "HSE06 against r²SCAN": {"on_each_member's_sign": {"agree": 2, "disagree": 0}, "on_each_pair's_order": {"agree": 1, "disagree": 0}, "mean_difference": 0.035, "mean_absolute_difference_as_percent_of_the_mean_size": 0.2, "mean_absolute_difference_in_changes_between_members_as_percent_of_their_mean_size": 1.4}, "PBEsol against r²SCAN": {"on_each_member's_sign": {"agree": 2, "disagree": 0}, "on_each_pair's_order": {"agree": 1, "disagree": 0}, "mean_difference": -0.39, "mean_absolute_difference_as_percent_of_the_mean_size": 1.8, "mean_absolute_difference_in_changes_between_members_as_percent_of_their_mean_size": 8.1}}}, {"quantity": "shift from the substrate's own line, of a surface atom that the species has changed, in eV", "methods_and_checks": ["Plane-wave PAW DFT in VASP 6.6.1, as the difference of total energies with and without a core hole, corrected on a surface for the hole's periodic images. Each functional takes the same structure, which r²SCAN+rVV10 in our DFT code relaxed, mostly from a learned potential's proposal. Each element's binding energies are tied to one measured line, so the functionals' agreement on their size shows little, and it's their changes between members that test them. The runs have a frozen core, and on our test molecules r²SCAN's 2p shifts of Al, Si, P and S were on average 6 to 7% larger than all-electron PySCF's, by up to 0.6 eV, and some metals' were off by as large a share or more. A small shift whose initial- and final-state parts nearly cancel can be off by a larger one. A member with unlike atoms of an element gives the sort that its note names. Unless the quantity names an element, that atom can be of another element from one member to the next, as the one that binds comes first. Outside metals each face has its own zero, its vacuum level, so a change of binding energy between faces includes that of their potentials, and spectra wouldn't show it as it stands. Members can differ in their site and coverage, and their own records have the known errors."], "members": [{"member": "Cl", "note": "1s of surface O bonded to 2 Ti, and to Hf of the species; its sort is unchecked against measurements", "r²SCAN": 0.21, "HSE06": 0.24, "PBEsol": 0.21}, {"member": "NMe₂", "note": "1s of surface O bonded to 2 Ti, and to Hf of the species; its sort is unchecked against measurements", "r²SCAN": 0.02, "HSE06": 0.02, "PBEsol": 0.04}], "agreement": {"margin": 0.1, "all methods": {"on_each_member's_sign": {"agree": 1, "disagree": 0, "too_close_to_tell": 1}, "on_each_pair's_order": {"agree": 1, "disagree": 0}}, "HSE06 against r²SCAN": {"on_each_member's_sign": {"agree": 1, "disagree": 0, "too_close_to_tell": 1}, "on_each_pair's_order": {"agree": 1, "disagree": 0}, "mean_difference": 0.015, "mean_absolute_difference_as_percent_of_the_mean_size": 13.0, "mean_absolute_difference_in_changes_between_members_as_percent_of_their_mean_size": 15.8}, "PBEsol against r²SCAN": {"on_each_member's_sign": {"agree": 1, "disagree": 0, "too_close_to_tell": 1}, "on_each_pair's_order": {"agree": 1, "disagree": 0}, "mean_difference": 0.01, "mean_absolute_difference_as_percent_of_the_mean_size": 8.7, "mean_absolute_difference_in_changes_between_members_as_percent_of_their_mean_size": 10.5}}}]}